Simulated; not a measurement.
{"formula": "CaGaSnH", "space_group": "P3m1", "property": "relaxed structure and formation energy", "method": {"name": "r²SCAN", "program": "dft", "known_error": "On compounds other than oxides and halides in our tests, it missed measured formation enthalpies by 0.06 eV per atom and volumes by 1.6% on average. Its competing phases and elements may have used any of our builds. Put on one zero, their energies agreed within 0.13 meV per atom in nine of ten, but about one magnetic run in fifty ended in another state."}, "notes": ["A learned potential took the relaxation's first steps, and DFT finished it. No distortion of lower symmetry was looked for, except any that an order of spins or orbitals brings, so the crystal may be unstable against one.", "The values with spin–orbit coupling rest on a further run, with no atom moved. All the others leave it out.", "The hull is built from a list of measured and predicted phases of these elements, in the same method. Most of those were relaxed by a learned potential and then loosely by DFT, which in a few left the potential's cell as it was.", "The formation energy leaves out zero-point energy, which matters with so much hydrogen.", "Our list of phases has no other structure of this formula, so none was compared.", "With spin–orbit coupling a gap in r²SCAN is usually too narrow, so it needn't be nearer the real one than the gap without."], "caution": "Some of these results are doubtful; see the notes after them.", "values": {"formation_energy_eV_per_atom": -0.465, "energy_above_hull_meV_per_atom": 24, "cohesive_energy_eV_per_atom": 3.09, "band_gap_eV": 0.5, "gap_is_direct": false, "least_direct_gap_eV": 1.28, "density_g_per_cm3": 4.7, "volume_Å3_per_atom": 20.29, "magnetic_order": "none", "formation_energy_with_spin_orbit_eV_per_atom": -0.465, "band_gap_with_spin_orbit_eV": 0.35, "least_direct_gap_with_spin_orbit_eV": 1.09, "dimensions_of_bonding": 3, "is_polar": true, "nearest_neighbours_Å": {"Ga–H": 1.7, "Ca–H": 2.52, "Ga–Sn": 2.64}, "neighbours": {"Ca": "3 H at 2.52 Å, 3 Ga at 3.16 Å and 3 Sn at 3.35 Å [CaH₃ trigonal plane; 3 more Sn at 3.71 Å]", "Ga": "1 H at 1.70 Å, 3 Sn at 2.64 Å and 3 Ca at 3.16 Å", "Sn": "3 Ga at 2.64 Å and 3 Ca at 3.35 Å [3 more Ca at 3.71 Å]", "H": "1 Ga at 1.70 Å and 3 Ca at 2.52 Å"}, "lowest_mixture_of_other_formulas": [{"formula": "CaH2", "space_group": "Pnma", "share_of_atoms": 0.375, "formation_energy_eV_per_atom": -0.673, "structure_is_from": "the Materials Project"}, {"formula": "CaGaSn", "space_group": "P6_3/mmc", "share_of_atoms": 0.25, "formation_energy_eV_per_atom": -0.595, "structure_is_from": "the Materials Project"}, {"formula": "CaGa4", "space_group": "I4/mmm", "share_of_atoms": 0.208, "formation_energy_eV_per_atom": -0.422, "structure_is_from": "the Materials Project"}, {"formula": "Sn", "share_of_atoms": 0.167}], "energy_above_that_mixture_meV_per_atom": 24}, "measured": ["Measured: volume 20.68 Å³/atom (diffraction)."], "structure": {"cell": {"a": 4.35, "c": 4.953}, "sites": [["Ca", "1a", 0, 0, 0], ["Ga", "1b", "1/3", "2/3", 0.387], ["Sn", "1c", "2/3", "1/3", 0.5513], ["H", "1b", "1/3", "2/3", 0.0438]], "relaxed_in": "r²SCAN", "before_relaxation": {"source": "a calculated one from the Materials Project", "space_group": "P3m1", "cell": {"a": 4.385, "c": 4.968}, "sites": [["Ca", "1a", 0, 0, 0], ["Ga", "1b", "1/3", "2/3", 0.3836], ["Sn", "1c", "2/3", "1/3", 0.5535], ["H", "1b", "1/3", "2/3", 0.036]]}}, "notes_on_the_results": {"notes": ["With a gap as narrow as this crystal's, r²SCAN can put the wrong valley lowest, as it does in Ge.", "Through its 3 H, Ca shares corners with 6 Ca (Ca–H–Ca 119°). That count leaves out Ga and Sn.", "The formation energy is relative to fcc Ca, α-Ga, grey Sn and H₂ molecules.", "The relaxed crystal is itself among the listed phases, one from the Materials Project, and the Materials Project or the COD lists a sample in its space group.", "No moments survive from a start with parallel spins.", "The band gap is indirect, from A to K. The least direct gap lies at A.", "At its size, the gap in r²SCAN is typically 20 to 40% too narrow, by our tests, and can be under half the real one."]}, "run_times": {"relaxation_and_ground_state": ["r²SCAN single point, 3 runs (4 atoms): from 5 s (144 k-points) to 9 s (135 k-points, spin-polarised) on 4 vCPUs (Intel Xeon), summing to 22 s.", "r²SCAN relaxation (4 atoms, 288 k-points, 5 steps): 12 s on 4 vCPUs (Intel Xeon).", "r²SCAN single point with band energies, 2 runs (4 atoms, 336 k-points): 7 s (bands at 27 k-points) and 15 s (bands at 190 k-points) on 4 vCPUs (Intel Xeon).", "r²SCAN+SOC single point with band energies, 2 runs (4 atoms, 144 k-points): 9 s (bands at 10 k-points) and 17 s (with a search for the band edges over many further k-points) on 4 vCPUs (Intel Xeon).", "Together these used 5.5 vCPU-minutes."]}}